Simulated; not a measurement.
{"formula": "ScAu", "space_group": "Pm-3m", "property": "relaxed structure and ground state", "method": {"name": "rVV10", "program": "VASP 6.6.1", "in_general": "The crystal is relaxed with density functional theory in VASP, a plane-wave PAW code, using rVV10, a nonlocal van der Waals functional, with spin. DFT starts from a learned potential's guess (PET-MAD or PET-OMat) where that lies near the starting structure, and from the starting structure too where the guess goes far. A few collinear magnetic orders are tried wherever a moment survives, and the relaxation keeps the starting symmetry unless such an order lowers it. All this is at 0 K, for perfectly ordered crystals, without zero-point energy, spin–orbit coupling or a Hubbard U. VASP gives the energies, forces and stresses, and our own optimiser moves the atoms and the cell, with the stress corrected for the finite cutoff."}, "values": {"volume_Å3_per_atom": 20.01, "density_g_per_cm3": 10.04, "formation_energy_eV_per_atom": -0.803, "band_gap_eV": 0.0, "magnetic_order": "none"}, "structure": {"cell": {"a": 3.421}, "sites": [["Sc", "1a", 0, 0, 0], ["Au", "1b", 0.5, 0.5, 0.5]], "relaxed_in": "rVV10", "starting_structure": "a measured one from the Crystallography Open Database", "before_relaxation": {"space_group": "Pm-3m", "cell": {"a": 3.37}, "sites": [["Sc", "1a", 0, 0, 0], ["Au", "1b", 0.5, 0.5, 0.5]]}}, "measured": ["Measured at an unlisted temperature: a = 3.370 Å (Transactions of the Metallurgical Society of AIME 224, 1082, 1962; COD 1510291). The relaxed volume is 4.6% larger."], "notes_on_the_results": {"notes": ["Relaxed ScAu: space group Pm-3m, 2 atoms in the primitive cell, 20.01 Å³ per atom, 10.04 g/cm³", "Neighbours: Sc has 8 Au at 2.96 Å and 6 Sc at 3.42 Å. Au has 8 Sc at 2.96 Å and 6 Au at 3.42 Å.", "Formation energy: −0.803 eV per atom, from hcp Sc (space group P6_3/mmc) and fcc Au (space group Fm-3m).", "Magnetism: no moments. No lower state came from starting with parallel spins.", "Band gap (rVV10): none, so it is a metal. The density of states at the Fermi level, averaged over about 0.1 eV, is 0.79 per eV per atom."]}, "run_times": {"this_calculation": ["VASP, rVV10 single point, 3 runs (2 atoms, light settings): from 13 s (11×11×11 k-mesh) to 29 s (11×11×11 k-mesh, spin-polarised) on 16 vCPUs, summing to 58 s.", "The learned potential PET-OMat, finite-difference Hessian to precondition DFT's relaxation, 2 runs (2 atoms): 8 to 11 s each on 4 vCPUs (AMD EPYC).", "VASP, rVV10 relaxation, 2 runs (2 atoms): 28 s (1,024 k-points, 2 steps) and 57 s (2,916 k-points, 3 steps) on 16 vCPUs.", "VASP, rVV10 single point with band energies (2 atoms, 1,024 k-points, bands at 118 k-points): 32 s on 16 vCPUs (AMD EPYC).", "Together these used 48 vCPU-minutes."]}}